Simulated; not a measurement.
{"formula": "Y4GeAs2S", "space_group": "P2/m", "property": "electric field gradients and quadrupole couplings", "method": {"name": "r²SCAN", "program": "dft", "known_error": "In our tests on 74 crystals, 83 quadrupole couplings of various elements lay typically 10% from the measured ones, and within 25% four times in five, though small ones can be far off."}, "notes": ["The gradients are for atoms at rest. Vzz is the tensor's principal value of largest size. A coupling is the size of eQVzz/h, for the isotope's tabulated quadrupole moment Q (Stone, IAEA, INDC(NDS)-0833, 2021). A site's number counts its element's sites in the structure's order."], "caution": "Some of these results are doubtful; see the notes after them.", "values": {"sites": {"Y1": {"Vzz_1e21_V_per_m2": -5.13, "asymmetry": 0.08}, "Y2": {"Vzz_1e21_V_per_m2": 4.23, "asymmetry": 0.04}, "Ge": {"Vzz_1e21_V_per_m2": 1.72, "asymmetry": 0.95, "isotope": "73Ge", "quadrupole_coupling_size_MHz": 8.16, "highest_NQR_line_MHz": 1.25}, "As1": {"Vzz_1e21_V_per_m2": 1.29, "asymmetry": 0.53, "Vzz_axis": "at 46° to its shortest bond (to Y)", "isotope": "75As", "quadrupole_coupling_size_MHz": 9.69, "highest_NQR_line_MHz": 5.07}, "As2": {"Vzz_1e21_V_per_m2": 1.53, "asymmetry": 0.87, "Vzz_axis": "along a", "isotope": "75As", "quadrupole_coupling_size_MHz": 11.5, "highest_NQR_line_MHz": 6.44}, "S": {"Vzz_1e21_V_per_m2": -1.2, "asymmetry": 0.64, "isotope": "33S", "quadrupole_coupling_size_MHz": 2.01, "highest_NQR_line_MHz": 1.07}}}, "structure": {"cell": {"a": 7.076, "b": 4.083, "c": 7.077, "beta": 109.31}, "sites": [["Y", "2m", 0.2503, 0, 0.7542], ["Y", "2n", 0.2483, 0.5, 0.2489], ["Ge", "1a", 0, 0, 0], ["As", "1e", 0.5, 0.5, 0], ["As", "1g", 0.5, 0, 0.5], ["S", "1f", 0, 0.5, 0.5]], "relaxed_in": "r²SCAN", "starting_structure": "a calculated one from the Alexandria database"}, "ground_state": {"method": "r²SCAN", "program": "dft", "energy_above_hull_meV_per_atom": 14, "magnetic_order": "none"}, "notes_on_the_results": {"notes": ["At As2, a coarser mesh of k-points changes the gradient by 6%.", "By Löwdin's projections, As1's p orbital along the axis of Vzz holds 1.36 electrons, and the two across it 1.36 each on average; As2's p orbital along the axis of Vzz holds 1.36 electrons, and the two across it 1.35 each on average. These counts move charge from anions to cations, so they compare only between sites with like neighbours, and to about 0.03 electron. In our tests an imbalance of under 0.2 electron followed the gradient poorly.", "At Y1, Y2, Ge and S, a coarser mesh of k-points may change the gradient by up to a quarter, or by 0.04 × 10²¹ V/m² where it is small.", "Where the asymmetry is near 1, Vzz's sign and axis say little."]}, "run_times": {"this_property": ["r²SCAN single point with electric field gradients, 2 runs (8 atoms): 17 s (960 k-points) and 26 s (1,920 k-points) on 16 vCPUs (AMD EPYC).", "r²SCAN single point (8 atoms, 432 k-points): 15 s on 16 vCPUs (AMD EPYC).", "Together these used 15 vCPU-minutes."]}}